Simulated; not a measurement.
{"formula": "CaMoO4", "space_group": "C2/m", "property": "core-level shift in X-ray photoemission", "of": {"line": "O 1s", "reference": "IrO₂, in space group 136"}, "method": {"name": "r²SCAN without spin–orbit coupling, with a core electron taken out of one atom in a supercell of 48 atoms, and the valence electrons relaxed (ΔSCF). Our own script subtracts the reference crystal's result", "program": "VASP 6.6.1, with our DFT code and pydefect 0.10.1 for a charged supercell's images", "known_error": "In our tests on 16 lines of oxides with a gap, 11 shifts were 0.4 to 1.5 eV above the measured ones, by 1.1 on average, and the others, which were Ti's and those of the narrow-gap Bi₂O₂Se, were up to 0.8 below them."}, "notes": ["The hole leaves the supercell charged. The screening part includes a correction of +0.75 eV for its periodic images, with the electrons' permittivity of 2.9 to 3.0 that our DFT code gives in r²SCAN.", "Counted from the valence band's top, as the known error's measurements of such crystals are too, a shift tells as much of that top as of the atom's charge. Counted from the Fermi level, as most spectra are, the line would lie higher by up to that top's real distance from the conduction band. The top is r²SCAN's, whose error differs between kinds of state, so a small shift between two crystals with unlike tops may be the functional's.", "The sites of O are numbered as the structure lists them, and a value without a site is the mean over its atoms.", "A positive shift is a higher binding energy than the reference's. The initial-state part is from the level's depth in the ground state, and the screening part is positive where the hole is screened less well than in the reference. Satellites, vibrations and surfaces are left out.", "The level's depth is from the crystal's own cell, and the screening part from two runs of the supercell with the same settings, with the hole and without. There the hole's atom is a species of its own, and the others may have softer PAW files.", "The reference was calculated at its measured structure.", "The remaining notes are on the crystal's structure and ground state.", "In a wide-gap oxide of Ti, V, Nb, Ta, Mo or W, the gap in r²SCAN is typically 0 to 15% below the measured edge of absorption, by our tests."], "caution": "The crystal's structure or ground state is in some doubt; see the notes after the results.", "values": {"binding_energy_from_the_valence_band_top_eV": 528.09, "binding_energy_shift_eV": -1.91, "initial_state_part_eV": -3.66, "screening_part_eV": 1.74, "binding_energy_from_the_valence_band_top_by_site_eV": {"O1": 528.37, "O2": 528.12, "O3": 527.98, "O4": 528.01, "O5": 528.1}, "binding_energy_shift_by_site_eV": {"O1": -1.63, "O2": -1.88, "O3": -2.02, "O4": -1.99, "O5": -1.9}, "initial_state_part_by_site_eV": {"O1": -3.45, "O2": -3.61, "O3": -3.78, "O4": -3.7, "O5": -3.63}, "screening_part_by_site_eV": {"O1": 1.82, "O2": 1.73, "O3": 1.76, "O4": 1.71, "O5": 1.73}, "counted_from": "the valence band's top", "reference_counted_from": "the Fermi level"}, "structure": {"cell": {"a": 10.997, "b": 10.059, "c": 7.465, "beta": 103.58}, "sites": [["Ca", "4g", 0, 0.1879, 0], ["Ca", "4i", 0.2117, 0, 0.3663], ["Mo", "4h", 0, 0.25, 0.5], ["Mo", "4i", 0.2684, 0, 0.9029], ["O", "4i", 0.1453, 0, 0.0316], ["O", "4i", 0.202, 0, 0.6658], ["O", "8j", 0.0445, 0.1551, 0.3218], ["O", "8j", 0.1272, 0.3491, 0.6037], ["O", "8j", 0.1418, 0.3566, 0.0397]], "relaxed_in": "r²SCAN", "starting_structure": "a guess, made by putting other elements into another crystal's structure, and relaxing or resizing it with learned potentials"}, "ground_state": {"method": "r²SCAN", "program": "our DFT code", "energy_above_hull_meV_per_atom": 70, "magnetic_order": "none"}, "notes_on_the_results": {"notes": ["The remaining notes are on the crystal's structure and ground state.", "The crystal lies 70 meV per atom above another structure of this formula, a measured one (COD 1570754) in space group I4_1/a."]}, "run_times": {"this_property": ["Our DFT code, r²SCAN DFPT permittivity and Born charges with their ground state (24 atoms, 24 k-points, further k-points of its own for the field's response): 18 s on 16 vCPUs (AMD EPYC).", "pydefect, image-charge correction: 2 s on 4 vCPUs (Intel Xeon).", "Its runs, timed or not, include those on its reference."]}}